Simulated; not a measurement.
{"formula": "Cu3Ga3Te4Se2", "space_group": "C2", "property": "Bader charges", "method": {"name": "r²SCAN+rVV10, with Bader's analysis of the density", "program": "our DFT code", "known_error": "In our tests on over 100 crystals, our DFT code's and VASP's mean charges of an element differed by 0.01 e in the median, and by about 0.3 e at most, in perchlorates, where our DFT code's match a calculation with all the electrons."}, "notes": ["Sites are numbered by element in the order of the structure's list, and are given only where an element's atoms differ by 0.05 e or more.", "A Bader charge is not an oxidation state: in a salt it's usually smaller, and in an alloy it also counts how the atoms share the space.", "Our own script averages the atoms' charges, and gives any maximum of the density on a bond between two like atoms of a non-metal or metalloid to those atoms.", "The values leave out spin–orbit coupling.", "The remaining notes are on the crystal's structure and ground state.", "r²SCAN+rVV10 puts Cu's and Ag's filled d levels too high, so such a compound's gap is typically 0.6 to 1.1 eV too narrow, and can close.", "With spin–orbit coupling a gap in r²SCAN+rVV10 is usually too narrow, so it needn't be nearer the real one than the gap without."], "caution": "The crystal's structure or ground state is in some doubt; see the notes after the results.", "structure": {"cell": {"a": 35.382, "b": 5.875, "c": 5.86, "beta": 99.27}, "sites": [["Cu", "4c", 0.0363, 0, 0.2854], ["Cu", "4c", 0.1253, 0.5145, 0.3844], ["Cu", "4c", 0.2057, 0.5201, 0.9399], ["Ga", "4c", 0.0385, 0.498, 0.7887], ["Ga", "4c", 0.1246, 0.9961, 0.865], ["Ga", "4c", 0.2066, 0.9907, 0.4686], ["Te", "4c", 0.0812, 0.2501, 0.5629], ["Te", "4c", 0.0811, 0.7529, 0.0913], ["Te", "4c", 0.1663, 0.2633, 0.1652], ["Te", "4c", 0.2499, 0.2538, 0.7637], ["Se", "2a", 0, 0.2501, 0], ["Se", "2b", 0, 0.7478, 0.5], ["Se", "4c", 0.1649, 0.7494, 0.6637]], "relaxed_in": "r²SCAN+rVV10", "starting_structure": "a calculated one from the Materials Project"}, "values": {"mean_charges_e": {"Cu": 0.28, "Ga": 0.8, "Te": -0.44, "Se": -0.73}, "charges_of_unlike_sites_e": {"Cu1": 0.32, "Cu2": 0.26, "Cu3": 0.26, "Ga1": 0.86, "Ga2": 0.77, "Ga3": 0.77}, "mean_basin_volumes_Å3": {"Cu": 16.3, "Ga": 16.9, "Te": 35.5, "Se": 29.4}}, "ground_state": {"method": "r²SCAN+rVV10", "program": "our DFT code", "energy_above_hull_meV_per_atom": 17, "magnetic_order": "none"}, "notes_on_the_results": {"notes": ["The remaining notes are on the crystal's structure and ground state.", "The ground state's band edges weren't searched for again with spin–orbit coupling, so its gap with that may be too wide."]}, "run_times": {"this_property": ["Our DFT code, r²SCAN+rVV10 single point with Bader charges (24 atoms, 80 k-points): 78 s on 16 vCPUs (AMD EPYC)."]}}